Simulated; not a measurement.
{"formula": "SnGe4Te5", "space_group": "Immm", "property": "surface energy and work function", "of": {"face": "(0 0 1)", "termination": "half a plane of SnTe, with Ge at 2.17 Å beneath it as cut"}, "method": {"name": "r²SCAN+rVV10 on a slab", "program": "dft", "known_error": "In our r²SCAN tests, work functions were 0.2 eV too low on average and up to 0.7 (37 faces of 16 crystals), and five elements' mean surface energies within 21% of measurement; compounds' are untested."}, "notes": ["The surface stress is rough: in our test on one face of a metal, it went from 0.8 to 1.9 N/m with the mesh and the thickness.", "The cut leaves half of one plane on each side, and a face that ends in a whole plane can have very different values.", "The cut breaks 7.8 Ge–Te (3.04 Å) and 7.8 Sn–Te (3.11 Å) bonds per nm², for the two new faces together.", "The slab is bare and stoichiometric. A learned potential (PET-OMat) chose its cut and starting positions, from which r²SCAN+rVV10 relaxed it, with its middle held. A reconstruction may have been missed, and no other thickness was tried.", "The values leave out spin–orbit coupling."], "caution": "Some of these results are doubtful; see the notes after them.", "values": {"surface_energy_J_per_m2": 0.45, "work_function_eV": null, "tensile_surface_stress_averaged_over_directions_N_per_m": 0.1, "outer_atoms_move_out_from_slab_middle_A": {"Sn": -0.22, "Te": -0.11}}, "structure": {"cell": {"a": 4.251, "b": 6.021, "c": 21.315}, "sites": [["Sn", "2a", 0, 0, 0], ["Ge", "4i", 0, 0, 0.2018], ["Ge", "4i", 0, 0, 0.3983], ["Te", "2d", 0.5, 0, 0.5], ["Te", "4j", 0.5, 0, 0.1064], ["Te", "4j", 0.5, 0, 0.3014]], "relaxed_in": "r²SCAN+rVV10", "starting_structure": "a calculated one from the Alexandria database", "slab": {"atoms": 20, "thickness_A": 10.7, "surface_cell": {"a": 6.02, "b": 8.5, "gamma": 90.0}}}, "ground_state": {"method": "r²SCAN+rVV10", "program": "dft", "energy_above_hull_meV_per_atom": 51, "magnetic_order": "none"}, "notes_on_the_results": {"notes": ["The crystal has next to no gap, but the slab has one of 0.54 eV, and its Fermi level is taken at the middle of that. So its levels are unreliable, and aren't given as values.", "Relaxed in a learned potential, the crystal itself gains a little by distorting, which may have lowered this surface energy by up to 0.02 J/m².", "The remaining notes are on the crystal's structure and ground state.", "The ground state's bands, in r²SCAN+rVV10, touch or overlap only slightly, and that functional can close a real gap."]}, "run_times": {"this_property": ["The learned potential PET-OMat, first guess at the structure, which DFT may not use (10 atoms): 12 s on 4 vCPUs (AMD EPYC).", "The learned potential PET-OMat, screening and relaxations of candidate slabs, 3 runs (at most 128 atoms): from 33 s (1 face) to 4.3 min (14 faces) on 16 vCPUs (AMD EPYC), summing to 5.9 min.", "r²SCAN+rVV10 relaxation in a fixed cell, 3 runs (cell with vacuum, 4 steps): from 46 s (20 atoms, 30 k-points) to 61 s (40 atoms, 18 k-points) on 16 vCPUs (Intel Xeon), summing to 2.8 min.", "r²SCAN+rVV10 single point, 6 runs: from 43 s (20 atoms, 63 k-points, cell with vacuum) to 2.9 min (20 atoms, 441 k-points) on 16 vCPUs, summing to 8.2 min.", "r²SCAN+rVV10 single point with band energies, 3 runs (cell with vacuum): from 68 s (20 atoms, 63 k-points, bands at 16 k-points) to 95 s (40 atoms, 39 k-points, bands at 15 k-points) on 16 vCPUs (Intel Xeon), summing to 4.3 min.", "Together these used 5.7 vCPU-hours.", "These runs were for 3 cuts of its faces together."]}}